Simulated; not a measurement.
{"reaction": "[Bi(C₄H₄O₆)(H₂O)₅]⁺ ⇌ [Bi(C₄H₃O₆)(H₂O)₃] + 2 H₂O + H⁺", "what": "Loss of a proton from Bi(III) with 1 × L-tartrate, at a net charge of +1", "ligand": {"name": "L-tartrate", "as_a_neutral_molecule": "C₄H₆O₆", "SMILES_without_its_movable_protons,_and_with_its_donors_numbered": "[O-:2]C(=[O:3])[C@H]([O-:1])[C@@H]([O-:6])C([O-:4])=[O:5]"}, "about": "An equilibrium in water at 25 °C and infinite dilution, of the sort that decides what wet etches, cleans and polishes dissolve and keep in solution. A complex here has one central atom, and is given in its lowest form found, with whatever number of bound waters that has. Ions and ligands are crossed to fill series, so many of these species would really precipitate, polymerise or react further, or form too slowly to be seen, and none of that is considered.", "series": ["Loss of a proton from M(III) with 1 × L-tartrate, at a net charge of +1", "Loss of a proton from Bi(III) with 1 × L, at a net charge of +1", "Loss of a proton from Bi(III) with n × L-tartrate, at a net charge of +3 − 2n", "Loss of a proton from Bi(III) with 1 × L-tartrate, at a net charge of q"], "method": {"solvent": "There are two models of the water, both inside a continuum. The fuller one gives each solute 12 explicit outer waters, beyond any that are bound to its centre. The other has no outer waters. The continuum has no hydrogen bonds, and hydrates small or highly charged ions too weakly, so without outer waters a reaction that neutralises charge is often too favourable by many powers of ten.", "structures": "The learned potential OrbMol-v2, with a cheap continuum and corrections from DFT, searched the number of bound waters, the donors, the protons' places, the shape and the conformation. The lowest forms were then relaxed in B3LYP-D4 by PySCF, in C-PCM water with SMD's radii, with def2-SVP on H to F, def2-TZVP on heavier atoms (less the main groups' f functions), and diffuse functions on N, chalcogens and halogens. They were ranked by their free energy in ωB97M-V, the main method, less 8 kJ/mol for each bound water, which is our estimate of its gain from outer waters. The lowest was given outer waters, as were any close second and any likely form with one or two more bound waters, which may last only among outer ones. The lowest of those was then taken, by that method and the potential's vibrations, or by DFT's own where those were in doubt. It's used in every method. The model with no outer waters uses the form from which that cluster was begun, which needn't be its own lowest. Except under its clusters, a species is described below as it is with no outer waters.", "outer_waters": "The learned potential searched about 250 arrangements of the outer waters on that form, and B3LYP-D4 relaxed the whole of the likeliest cluster in which the solute keeps its protons and ligands. Its vibrations are from one-sided differences of DFT's forces, less the potential's estimate of their anharmonic error. A solute X has the chemical potential of X(H₂O)₁₂, less that of (H₂O)₁₂ at a twelfth of the liquid's concentration. One minimum so stands for the liquid's many arrangements. Bound waters may come off as it relaxes, which leaves more than 12 outer ones, and those further ones are subtracted at water's own chemical potential. The solute's conformation isn't searched again among the waters, so it may keep an inner hydrogen bond that they would really open. A free ligand, or an ion with only water's ligands, usually has the mean of two or three independent searches. Any CCSD(T) value with outer waters is ωB97M-V's, plus what CCSD(T) changes in the reaction without them, in which each proton is for this counted as H₃O⁺ less H₂O. There is none if a species has another form among the waters.", "free_energies": "All methods share the terms for nuclear motion: a rigid rotor with B3LYP-D4's unscaled harmonic vibrations, from differences of its forces, with Grimme's free-rotor entropy for modes under about 100 cm⁻¹. Small imaginary wavenumbers, which waters' nearly free turns often give, count as real. The terms include the spin's multiplicity and the symmetry number, which for a complex and its clusters is that of its donors on the nearest ideal polyhedron, halved if it's chiral and its ligand isn't. A linear complex has the whole molecule's, if that is larger. Other forms, conformers and orbital degeneracy aren't counted. Solutes are at 1 mol/L, and water is the pure liquid.", "energies": "Final energies are single points by PySCF, in the def2-TZVPD basis with density fitting, in SMD's continuum of water at 25 °C, with SMD18's radii for Br and I and at least 2 Å for each metal. Elements past Kr have def2's scalar-relativistic core potentials, and there is no other relativity, no spin–orbit coupling and no counterpoise correction. The second continuum is C-PCM, with 1.2 times the van der Waals radii (1.32 Å for H, and at least 2.4 Å for metals) and no surface tensions. The values in a vacuum are on the same structures. There most ions with two or more negative charges don't bind their last electrons, which only the basis holds in.", "water": "With outer waters, a water molecule's chemical potential is the step from (H₂O)₁₂ to (H₂O)₁₃, by the means of about 16 searches of each. Without them, it's that of one molecule in the continuum, at 55.34 mol/L.", "protons": "With outer waters, the proton's chemical potential is calculated, as the step from (H₂O)₁₂ to H⁺(H₂O)₁₂. Without them it isn't calculated: its hydration free energy is −1112.5 kJ/mol, which Tissandier and colleagues derived from measurements (as given by Kelly, Cramer and Truhlar, J. Phys. Chem. B 111, 408).", "properties": "Charges, spins and Wiberg's bond orders are of ωB97M-V's orbitals in SMD, in intrinsic atomic orbitals that are built on the free atoms' Hartree–Fock orbitals. The frontier levels are that calculation's too, where the lowest empty one is often a diffuse state, and the dipole is about the centre of mass.", "tests": "Of 464 species that were searched again with twice the starts, 13 came out over 14 kJ/mol lower with outer waters, which is 2.5 powers of ten in a constant, and 13 as much higher. The largest fall was 25 kJ/mol. Of 925 searches of outer waters on ions that had several, 1 ended over 25 kJ/mol above their middle one, or the lower of two. Such a stray is left out, but wouldn't be noticed in a complex with a ligand, which nearly always has only one. In 189 reactions with no outer waters, ωB97M-V/def2-QZVPPD was 2.9 kJ/mol from the main method on average (4.2% of their free energies' mean size). In 189 reactions with no outer waters, ωB97M-V by Psi4 was 0.9 kJ/mol from the main method on average (1.3% of their free energies' mean size).", "runs": "The runs below include those on rival forms, whose warnings needn't apply to the forms that are used."}, "results": [{"model": "with 12 outer waters", "equation": "[Bi(C₄H₄O₆)(H₂O)₅]⁺ ⇌ [Bi(C₄H₃O₆)(H₂O)₃] + 2 H₂O + H⁺", "known_error": "Against 183 pKa values of complexes and oxoacids that were measured, or follow from measured constants, ωB97M-V's values with 12 outer waters were 1.6 powers of ten off on average (26% of their mean size), with a mean error of −0.3. The other methods' average misses were: PBE0-D3(BJ) 2.2, r²SCAN-D4 2.6, CCSD(T) 2.1 (on 81). Between like-charged cases that differ only in the ion or the ligand, the 1548 changes were off by 55% of their measured mean size, and 90% of the 1221 of a power of ten or more had the right sign. Within one oxidation state, the 563 changes were off by 80% of their measured mean size, and 85% of the 362 of a power of ten or more had the right sign. The check of ωB97M-V, whose marks were 2 powers of ten, 50% and 85%, was missed. For the 50 with this case's charges, the mean error was −0.1, with a standard deviation of 2.5. For the 4 with this ion, the mean error was +0.4. For the 9 with this ligand, the mean error was −1.7, with a standard deviation of 3.1.", "scatter": "Independent searches of one solute's outer waters scatter by about 6 kJ/mol, which here is a standard deviation of about 1.4 in the value.", "pKa": {"ωB97M-V": 2.3, "PBE0-D3(BJ)": -0.7, "r²SCAN-D4": 0.4}, "agreement": "The 3 methods differ in sign, and span 3.0, or 130% of ωB97M-V's value. They share the structures and the model of the water, whose errors aren't in that spread."}, {"model": "with no outer waters", "equation": "[Bi(C₄H₄O₆)(H₂O)₅]⁺ ⇌ [Bi(C₄H₃O₆)(H₂O)₃] + 2 H₂O + H⁺", "known_error": "Against 184 pKa values of complexes and oxoacids that were measured, or follow from measured constants, ωB97M-V's values with no outer waters were 3.7 powers of ten off on average (61% of their mean size), with a mean error of −1.6. The other methods' average misses were: PBE0-D3(BJ) 3.7, r²SCAN-D4 3.6, LC-ωPBE-D3(BJ) 3.8, CCSD(T) 4.3 (on 98). Between like-charged cases that differ only in the ion or the ligand, the 1583 changes were off by 91% of their measured mean size, and 87% of the 1256 of a power of ten or more had the right sign. Within one oxidation state, the 564 changes were off by 118% of their measured mean size, and 85% of the 363 of a power of ten or more had the right sign. The check of ωB97M-V, whose marks were 2 powers of ten, 50% and 85%, was missed. For the 50 with this case's charges, the mean error was −2.6, with a standard deviation of 3.1. For the 4 with this ion, the mean error was −2.9. For the 9 with this ligand, the mean error was −3.4, with a standard deviation of 1.5.", "pKa": {"ωB97M-V": -2.6, "PBE0-D3(BJ)": -0.4, "r²SCAN-D4": -0.3, "LC-ωPBE-D3(BJ)": -1.2}, "agreement": "The 4 methods agree in sign, and span 2.3, or 88% of ωB97M-V's value. They share the structures and the model of the water, whose errors aren't in that spread.", "in_another_continuum": {"ωB97M-V in C-PCM": -3.0}}], "free_energy's_parts_kJ_per_mol": {"ωB97M-V energy in a vacuum": 1126.0, "ωB97M-V SMD solvation": 86.1, "the protons' cited hydration": -1112.5, "B3LYP-D4 nuclear motion, with spin and symmetry": -114.4, "total with no outer waters": -14.8, "ωB97M-V change to the model with outer waters": 27.7, "total with 12 outer waters": 12.9}, "species": [{"species": "[Bi(C₄H₄O₆)(H₂O)₅]⁺", "spin": "singlet", "coordination_number": 7, "shape": "distorted pentagonal bipyramidal", "bonds_to_the_centre": [{"donor": "alcohol O of C₄H₄O₆", "B3LYP-D4_lengths_Å": [2.159], "ωB97M-V_bond_orders": [0.6]}, {"donor": "carboxyl O of C₄H₄O₆", "B3LYP-D4_lengths_Å": [2.308], "ωB97M-V_bond_orders": [0.39]}, {"donor": "H₂O", "B3LYP-D4_lengths_Å": [2.491, 2.528, 2.62, 2.65, 2.73], "ωB97M-V_bond_orders": [0.25, 0.22, 0.17, 0.17, 0.13]}], "ωB97M-V_charges_e": {"Bi": 1.76, "C₄H₄O₆": -1.25, "H₂O, on average": 0.1}, "the_ligands'_movable_protons_are_on": {"alcohol O": 1, "carboxyl O": 1}, "most_positive_proton": {"on": "O", "ωB97M-V_charge_e": 0.437, "B3LYP-D4_bond_length_Å": 0.977}, "ωB97M-V_levels_eV": {"highest filled": -9.841, "lowest empty": 0.574}, "ωB97M-V_dipole_D": 14.65, "ωB97M-V_SMD_solvation_energy_kJ_per_mol": -422.1, "B3LYP-D4_zero_point_energy_kJ_per_mol": 557.1, "symmetry_number": 1, "searched": {"relaxations by the learned potential": 528, "constitutions ranked by DFT": 64, "forms that DFT began to relax": 18}, "other_forms": [{"form": "[Bi(C₄H₄O₆)(H₂O)₄]⁺", "spin": "singlet", "shape": "octahedral", "donors": {"carboxyl O of C₄H₄O₆": 1, "alcohol O of C₄H₄O₆": 1, "H₂O": 4}, "the_ligands'_movable_protons_are_on": {"alcohol O": 1, "carboxyl O": 1}, "free_energy_above_it_with_no_outer_waters_kJ_per_mol": {"ωB97M-V": -0.3, "PBE0-D3(BJ)": -3.4, "r²SCAN-D4": 2.2, "LC-ωPBE-D3(BJ)": -5.2}}, {"form": "[Bi(C₄H₄O₆)(H₂O)₂]⁺", "spin": "singlet", "shape": "square pyramidal", "donors": {"carboxyl O of C₄H₄O₆": 1, "alcohol O of C₄H₄O₆": 1, "alcohol OH of C₄H₄O₆": 1, "H₂O": 2}, "the_ligands'_movable_protons_are_on": {"alcohol O, bound to the centre": 1, "carboxyl O": 1}, "free_energy_above_it_with_no_outer_waters_kJ_per_mol": {"ωB97M-V": 5.2, "PBE0-D3(BJ)": 3.6, "r²SCAN-D4": 11.1, "LC-ωPBE-D3(BJ)": -3.1}}], "B3LYP-D4_harmonic_wavenumbers_cm⁻¹": "26 38 41 50 58 61 69 77 84 98 102 110 116 126 137 141 145 155 167 176 183 190 207 217 224 235 263 275 317 326 350 356 401 411 442 443 463 480 488 510 518 539 542 604 611 637 683 778 851 898 901 912 1000 1101 1135 1185 1227 1273 1316 1334 1343 1370 1432 1564 1570 1571 1572 1640 1655 1754 3035 3060 3334 3674 3689 3739 3744 3747 3753 3786 3820 3824 3827 3831", "B3LYP-D4_atoms_Å": "Bi 0.000 0.000 0.000; O 1.050 -1.052 -1.766; C 1.752 -2.093 -1.484; O 2.393 -2.743 -2.318; C 1.759 -2.531 -0.001; O 0.894 -1.793 0.804; C 3.205 -2.481 0.540; O 3.767 -1.187 0.405; C 3.233 -2.889 2.006; O 2.756 -4.105 2.221; O 3.671 -2.159 2.875; H 1.463 -3.596 -0.011; H 3.808 -3.216 -0.019; O -1.866 -0.681 1.709; O -1.769 -1.409 -1.129; O 2.266 1.023 -0.150; O -0.462 1.484 -2.245; O 0.652 0.693 2.473; H 4.181 -0.950 1.255; H 2.803 -4.325 3.172; H -1.526 -0.453 2.590; H -2.008 -1.641 1.734; H -2.649 -0.998 -1.104; H -1.568 -1.533 -2.071; H 2.410 1.667 0.563; H 2.880 0.268 0.043; H -0.167 2.401 -2.121; H 0.102 1.140 -2.957; H 1.374 0.104 2.751; H 1.028 1.587 2.523", "forms_compared_with_outer_waters": {"about": "Each is from its own search, and as DFT left it. Their free energies are by ωB97M-V and the learned potential's vibrations, and are unsure by about 10 kJ/mol. ", "forms": [{"form": "[Bi(C₄H₄O₆)(H₂O)₅]⁺", "spin": "singlet", "shape": "pentagonal bipyramidal", "donors": {"carboxyl O of C₄H₄O₆": 1, "alcohol O of C₄H₄O₆": 1, "H₂O": 5}, "the_ligands'_movable_protons_are_on": {"alcohol O": 1, "carboxyl O": 1}, "free_energy_kJ_per_mol": 0}, {"form": "[Bi(C₄H₄O₆)(H₂O)₆]⁺", "spin": "singlet", "shape": "dodecahedral", "donors": {"carboxyl O of C₄H₄O₆": 1, "alcohol O of C₄H₄O₆": 1, "H₂O": 6}, "the_ligands'_movable_protons_are_on": {"alcohol O": 1, "carboxyl O": 1}, "free_energy_kJ_per_mol": 5}]}, "its_clusters_with_outer_waters": [{"hydrogen_bonds_given_to_the_outer_waters": 10, "hydrogen_bonds_taken_from_them": 9, "ωB97M-V_charge_on_them_e": 0.28, "B3LYP-D4_bonds_to_the_centre_Å": {"alcohol O of C₄H₄O₆": [2.178], "carboxyl O of C₄H₄O₆": [2.35], "H₂O": [2.501, 2.533, 2.606, 2.609, 2.775]}, "ωB97M-V_chemical_potential_less_that_with_no_outer_waters_kJ_per_mol": -14.0}], "the_first_cluster's_B3LYP-D4_atoms_Å": "Bi 0.000 0.000 0.000; O 1.192 -1.069 -1.720; C 1.954 -2.049 -1.386; O 2.588 -2.744 -2.189; C 2.061 -2.343 0.124; O 1.151 -1.614 0.901; C 3.512 -2.066 0.587; O 3.887 -0.772 0.192; C 3.544 -2.255 2.102; O 3.360 -3.496 2.459; O 3.694 -1.327 2.896; H 1.874 -3.423 0.243; H 4.171 -2.828 0.138; O -1.844 -0.776 1.675; O -1.538 -1.674 -1.117; O 2.169 1.210 -0.294; O -0.699 1.417 -2.282; O 0.454 1.170 2.284; H 4.829 -0.563 0.425; H 3.235 -3.616 3.478; H -1.954 -0.128 2.414; H -1.512 -1.627 2.061; H -2.483 -1.462 -0.904; H -1.423 -1.557 -2.092; H 2.326 1.899 0.400; H 2.860 0.512 -0.129; H -1.316 2.147 -2.120; H 0.159 1.838 -2.551; H 0.811 0.557 2.979; H 1.144 1.867 2.190; O 1.805 2.337 -2.766; H 2.248 1.834 -3.466; H 2.094 1.918 -1.921; O 2.603 2.803 1.839; H 2.771 3.757 1.861; H 3.394 2.356 2.236; O -3.950 -1.129 -0.023; H -3.338 -0.936 0.728; H -4.355 -0.277 -0.247; O -0.767 -1.010 -3.681; H -0.933 -0.076 -3.434; H 0.107 -1.165 -3.263; O 1.447 -0.393 4.274; H 1.682 0.169 5.029; H 2.300 -0.722 3.919; O 4.646 1.268 2.771; H 4.246 0.367 2.799; H 4.952 1.442 3.674; O -1.976 1.252 3.520; H -2.594 1.942 3.232; H -1.108 1.495 3.124; O 0.366 -2.887 4.900; H 0.660 -1.957 4.775; H -0.017 -3.119 4.023; O -0.553 -3.079 2.306; H 0.174 -2.580 1.842; H -0.892 -3.675 1.600; O 6.338 0.049 0.930; H 5.945 0.651 1.602; H 6.750 0.630 0.271; O 2.847 -3.938 4.919; H 1.914 -3.586 4.982; H 3.364 -3.421 5.557; O -1.259 -4.265 -0.104; H -2.102 -4.718 -0.253; H -1.365 -3.382 -0.528"}, {"species": "[Bi(C₄H₃O₆)(H₂O)₃]", "spin": "singlet", "coordination_number": 6, "shape": "irregular, and nearest to octahedral", "opposite_each_other": ["H₂O and carboxyl O of C₄H₃O₆"], "bonds_to_the_centre": [{"donor": "alcohol O of C₄H₃O₆", "B3LYP-D4_lengths_Å": [2.166], "ωB97M-V_bond_orders": [0.58]}, {"donor": "carboxyl O of C₄H₃O₆", "B3LYP-D4_lengths_Å": [2.295, 2.307], "ωB97M-V_bond_orders": [0.41, 0.38]}, {"donor": "H₂O", "B3LYP-D4_lengths_Å": [2.57, 2.592, 2.706], "ωB97M-V_bond_orders": [0.2, 0.19, 0.14]}], "ωB97M-V_charges_e": {"Bi": 1.76, "C₄H₃O₆": -2.08, "H₂O, on average": 0.1}, "the_ligands'_movable_protons_are_on": {"alcohol O": 1}, "most_positive_proton": {"on": "O", "ωB97M-V_charge_e": 0.43, "B3LYP-D4_bond_length_Å": 0.972}, "ωB97M-V_levels_eV": {"highest filled": -9.567, "lowest empty": 0.642}, "ωB97M-V_dipole_D": 24.44, "ωB97M-V_SMD_solvation_energy_kJ_per_mol": -274.3, "B3LYP-D4_zero_point_energy_kJ_per_mol": 393.2, "symmetry_number": 1, "searched": {"relaxations by the learned potential": 264, "constitutions ranked by DFT": 32, "forms that DFT began to relax": 9}, "other_forms": [{"form": "[Bi(C₄H₃O₆)(H₂O)₄]", "spin": "singlet", "shape": "capped trigonal prismatic", "donors": {"carboxyl O of C₄H₃O₆": 2, "alcohol O of C₄H₃O₆": 1, "H₂O": 4}, "the_ligands'_movable_protons_are_on": {"alcohol O": 1}, "free_energy_above_it_with_no_outer_waters_kJ_per_mol": {"ωB97M-V": 5.8, "PBE0-D3(BJ)": 8.8, "r²SCAN-D4": 3.2, "LC-ωPBE-D3(BJ)": 10.2}}, {"form": "[Bi(C₄H₃O₆)(H₂O)₂]", "spin": "singlet", "shape": "square pyramidal", "donors": {"carboxyl O of C₄H₃O₆": 2, "alcohol O of C₄H₃O₆": 1, "H₂O": 2}, "the_ligands'_movable_protons_are_on": {"alcohol O": 1}, "free_energy_above_it_with_no_outer_waters_kJ_per_mol": {"ωB97M-V": -4.5, "PBE0-D3(BJ)": -4.9, "r²SCAN-D4": -3.1, "LC-ωPBE-D3(BJ)": -7.3}}], "B3LYP-D4_harmonic_wavenumbers_cm⁻¹": "66i 24 38 43 60 65 71 75 84 90 100 136 153 168 183 194 203 236 272 296 314 337 358 367 373 384 393 424 453 458 500 522 558 644 743 758 858 864 966 1042 1106 1130 1191 1286 1302 1310 1319 1371 1430 1562 1567 1571 1632 1662 3012 3060 3656 3737 3740 3753 3818 3822 3832", "B3LYP-D4_atoms_Å": "Bi 0.000 0.000 0.000; O 0.432 2.235 -0.288; C 0.925 2.822 0.758; O 1.179 4.029 0.807; C 1.144 1.908 1.981; O 1.346 0.578 1.595; C -0.054 1.998 2.970; O -0.036 3.224 3.665; C -1.438 1.766 2.334; O -2.373 2.482 2.713; O -1.576 0.815 1.474; H 2.028 2.284 2.522; H 0.094 1.153 3.670; O 2.235 -0.243 -1.245; O -1.948 0.928 -1.632; O -0.006 -2.093 1.529; H -0.965 3.516 3.727; H 2.372 -1.134 -1.608; H 2.977 -0.099 -0.634; H -1.793 0.650 -2.550; H -1.908 1.898 -1.660; H 0.256 -2.905 1.065; H 0.648 -1.982 2.240", "forms_compared_with_outer_waters": {"about": "Each is from its own search, and as DFT left it. Their free energies are by ωB97M-V and the learned potential's vibrations, and are unsure by about 10 kJ/mol. ", "forms": [{"form": "[Bi(C₄H₃O₆)(H₂O)₃]", "spin": "singlet", "shape": "octahedral", "donors": {"carboxyl O of C₄H₃O₆": 2, "alcohol O of C₄H₃O₆": 1, "H₂O": 3}, "the_ligands'_movable_protons_are_on": {"alcohol O": 1}, "free_energy_kJ_per_mol": 0}, {"form": "[Bi(C₄H₃O₆)(H₂O)₄]", "spin": "singlet", "shape": "capped octahedral", "donors": {"carboxyl O of C₄H₃O₆": 2, "alcohol O of C₄H₃O₆": 1, "H₂O": 4}, "the_ligands'_movable_protons_are_on": {"alcohol O": 1}, "free_energy_kJ_per_mol": 1}, {"form": "[Bi(C₄H₃O₆)(H₂O)₅]", "spin": "singlet", "shape": "dodecahedral", "donors": {"carboxyl O of C₄H₃O₆": 2, "alcohol O of C₄H₃O₆": 1, "H₂O": 5}, "the_ligands'_movable_protons_are_on": {"alcohol O": 1}, "free_energy_kJ_per_mol": 8}]}, "its_clusters_with_outer_waters": [{"hydrogen_bonds_given_to_the_outer_waters": 5, "hydrogen_bonds_taken_from_them": 6, "ωB97M-V_charge_on_them_e": 0.01, "B3LYP-D4_bonds_to_the_centre_Å": {"alcohol O of C₄H₃O₆": [2.21], "carboxyl O of C₄H₃O₆": [2.335, 2.423], "H₂O": [2.41, 2.533, 2.646]}, "ωB97M-V_chemical_potential_less_that_with_no_outer_waters_kJ_per_mol": -11.4}], "the_first_cluster's_B3LYP-D4_atoms_Å": "Bi 0.000 0.000 0.000; O 0.400 2.195 -0.688; C 0.863 2.981 0.225; O 1.006 4.201 0.062; C 1.170 2.321 1.578; O 1.381 0.944 1.444; C 0.018 2.604 2.594; O 0.072 3.933 3.057; C -1.376 2.280 2.039; O -2.270 3.133 2.178; O -1.546 1.143 1.475; H 2.071 2.806 1.990; H 0.194 1.899 3.427; O 1.956 -0.684 -1.232; O -1.752 0.348 -1.952; O 0.407 -1.971 1.539; H -0.830 4.293 2.965; H 1.945 -0.301 -2.163; H 2.759 -0.326 -0.766; H -1.435 0.151 -2.868; H -2.104 1.276 -1.946; H -0.292 -2.608 1.209; H 1.263 -2.396 1.371; O -0.811 -0.181 -4.467; H -1.244 -0.832 -5.039; H -0.960 0.711 -4.888; O -4.386 2.800 0.455; H -3.688 2.966 1.138; H -5.041 3.505 0.569; O 0.858 2.875 -3.295; H 1.377 3.692 -3.300; H 0.622 2.716 -2.349; O -3.262 -1.608 -0.665; H -3.647 -1.048 0.051; H -2.766 -0.960 -1.215; O -4.085 0.097 1.345; H -3.165 0.431 1.467; H -4.536 0.887 0.990; O 3.783 0.434 0.402; H 4.285 -0.187 0.951; H 2.956 0.641 0.919; O -1.045 2.369 -5.266; H -1.943 2.661 -4.978; H -0.430 2.672 -4.560; O -2.794 2.846 -1.795; H -2.173 3.604 -1.661; H -3.410 2.863 -1.023; O 1.810 0.290 -3.690; H 1.635 1.254 -3.591; H 0.953 -0.051 -4.031; O -1.119 5.013 -1.538; H -0.320 4.784 -1.008; H -1.553 5.721 -1.040; O -1.636 -3.399 0.582; H -1.397 -4.068 -0.077; H -2.213 -2.747 0.098; O -3.575 3.105 -4.382; H -4.219 2.415 -4.599; H -3.401 3.002 -3.412"}], "run_times": ["a search by a learned potential (OrbMol-v2, with a cheap continuum), with single points by B3LYP-D4 in C-PCM water in PySCF (30 atoms): 477 s on 16 vCPUs (Intel Xeon).", "relaxation of the likeliest forms by B3LYP-D4 in C-PCM water, in PySCF, 3 runs (27 to 33 atoms): 1,170 to 1,697 s each on 16 vCPUs (AMD EPYC, Intel Xeon).", "a search by a learned potential (OrbMol-v2, with a cheap continuum), with single points and forces by B3LYP-D4 in C-PCM water in PySCF, 2 runs (35 to 36 atoms): 825 to 1,271 s each on 16 vCPUs (AMD EPYC).", "a search by a learned potential (OrbMol-v2, with a cheap continuum), with single points by B3LYP-D4 in C-PCM water in PySCF (3 atoms): 18 s on 8 vCPUs (AMD EPYC).", "relaxation of the likeliest forms by B3LYP-D4 in C-PCM water, in PySCF (3 atoms): 17 s on 4 vCPUs (AMD EPYC).", "vibrations by B3LYP-D4 in C-PCM water, in PySCF (3 atoms): 5 s on 4 vCPUs (AMD EPYC).", "def2-TZVPD single points in PySCF, in four functionals in SMD water, and in ωB97M-V also in C-PCM and a vacuum, 3 runs (3 to 21 atoms): 11 to 899 s each on 4 vCPUs (AMD EPYC).", "def2-TZVPD single points in PySCF, in four functionals in SMD water, and in ωB97M-V also in C-PCM and a vacuum, 10 runs (23 to 32 atoms): 592 to 1,698 s each on 8 vCPUs (AMD EPYC, Intel Xeon).", "vibrations by B3LYP-D4 in C-PCM water, in PySCF, 6 runs (20 to 30 atoms): 449 to 2,034 s each on 16 vCPUs (AMD EPYC, Intel Xeon).", "a search for forms with more bound waters by a learned potential (OrbMol-v2, with a cheap continuum), with single points by B3LYP-D4 in C-PCM water in PySCF, 2 runs (29 to 33 atoms): 130 to 151 s each on 8 vCPUs (AMD EPYC).", "a search of outer waters by a learned potential (OrbMol-v2, with a cheap continuum), 5 runs (59 to 69 atoms): 1,244 to 1,840 s each on 32 vCPUs (AMD EPYC).", "relaxation with outer waters by B3LYP-D4 in C-PCM water, in PySCF, 5 runs (59 to 69 atoms): 912 to 1,474 s each on 32 vCPUs (AMD EPYC, Intel Xeon).", "def2-TZVPD single points in PySCF, in three functionals in SMD water, 4 runs (59 to 66 atoms): 963 to 1,600 s each on 32 vCPUs (AMD EPYC).", "def2-TZVPD single points in PySCF, in three functionals in SMD water (69 atoms): 1,092 s on 60 vCPUs (Intel Xeon).", "vibrations with outer waters by B3LYP-D4 in C-PCM water, in PySCF, 7 runs (59 to 66 atoms): 2,304 to 4,335 s each on 32 vCPUs (AMD EPYC, Intel Xeon)."]}